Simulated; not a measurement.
{"material": "amorphous Fe₆₆B₂₄Si₁₀", "nominal_atomic_percent": {"B": 24.0, "Fe": 66.0, "Si": 10.0}, "how_its_cells_were_made": "The learned potential PET-OMat-S 1.0 cooled 4 melts of about 100 atoms (starting temperature 2400 to 2600 K) at 67 to 72 K/ps, with its pressure corrected to DFT's, to 45% of their starting temperature, and then to 300 K in a few ps. VASP, in r²SCAN at one k-point, with collinear spin from a ferromagnetic start, then relaxed each glass's atoms and volume at 0 K. So fast a quench leaves more disorder than a real glass has, and the composition may really crystallise or unmix.", "cell": "Number 1 of 4. One cell's values scatter about the glass's.", "atoms_in_the_cell": {"B": 24, "Fe": 66, "Si": 10}, "structure": {"method": "A learned potential's quench, relaxed in r²SCAN by VASP.", "cubic_cell_side_angstrom": 10.062, "positions_angstrom": {"B": [[3.46, 6.42, 1.94], [9.89, 5.82, 7.75], [6.2, 0.83, 8.17], [7.5, 3.62, 2.62], [5.35, 5.97, 0.18], [1.72, 7.3, 5.74], [0.65, 5.98, 6.11], [3.22, 0.17, 3.53], [9.04, 9.2, 8.21], [3.14, 7.87, 8.83], [7.94, 7.42, 1.93], [1.08, 8.97, 5.44], [4.18, 5.1, 7.25], [3.81, 1.44, 0.65], [9.94, 0.34, 9.23], [4.85, 3.42, 7.32], [0.89, 2.95, 0.72], [6.57, 5.34, 9.02], [6.2, 9.95, 6.67], [7.86, 1.79, 5.25], [0.25, 0.97, 3.32], [9.05, 3.72, 3.48], [7.71, 0.51, 1.41], [8.52, 5.95, 1.04]], "Fe": [[1.0, 4.45, 9.27], [9.71, 1.3, 1.15], [3.62, 2.3, 3.44], [4.65, 3.94, 5.3], [5.21, 6.74, 8.25], [9.38, 10.06, 4.95], [4.53, 9.43, 7.88], [0.48, 0.45, 7.14], [3.26, 5.78, 9.79], [10.05, 7.81, 6.93], [8.51, 4.71, 9.03], [5.2, 2.87, 1.14], [9.98, 6.6, 9.71], [1.92, 6.38, 7.86], [7.89, 6.75, 7.83], [5.81, 6.74, 2.15], [2.77, 3.65, 7.83], [2.59, 5.3, 5.7], [7.14, 7.03, 0.0], [1.54, 5.16, 1.52], [6.41, 4.76, 7.05], [3.16, 8.6, 4.79], [1.01, 2.9, 2.85], [5.82, 8.0, 6.01], [4.32, 1.88, 8.69], [9.82, 7.43, 4.57], [2.21, 1.05, 1.94], [8.16, 5.63, 3.16], [4.7, 7.97, 0.22], [0.52, 4.94, 4.18], [6.07, 2.05, 6.41], [10.0, 7.04, 2.17], [1.25, 9.16, 3.31], [9.35, 4.09, 1.42], [8.82, 8.73, 0.26], [0.52, 4.01, 6.89], [2.39, 8.91, 7.04], [2.09, 7.5, 0.74], [8.29, 1.74, 3.16], [3.02, 4.59, 3.3], [7.57, 2.49, 0.86], [3.63, 8.53, 2.3], [6.8, 8.85, 8.5], [8.92, 9.34, 2.66], [4.99, 0.63, 2.42], [2.93, 3.33, 0.73], [1.84, 0.86, 4.91], [6.56, 8.97, 1.71], [7.52, 7.81, 3.98], [3.14, 9.76, 9.88], [7.93, 0.66, 9.42], [6.89, 0.05, 4.72], [9.53, 2.5, 8.98], [8.7, 5.49, 5.9], [4.4, 6.49, 4.0], [6.78, 4.72, 1.01], [4.44, 0.53, 5.42], [7.31, 3.72, 4.67], [4.85, 4.26, 9.18], [1.68, 1.53, 9.3], [9.81, 2.51, 5.03], [5.67, 0.54, 0.12], [8.14, 0.85, 7.1], [2.01, 6.83, 3.46], [6.73, 2.85, 8.73], [1.04, 8.71, 8.92]], "Si": [[5.91, 2.09, 4.05], [2.09, 3.15, 5.15], [5.32, 8.7, 3.8], [8.29, 3.24, 6.86], [6.44, 5.89, 5.0], [0.91, 9.44, 1.03], [8.01, 8.62, 6.28], [2.73, 1.22, 7.1], [3.84, 7.04, 6.4], [5.54, 4.5, 3.07]]}}, "density": {"method": "The volume that VASP's r²SCAN gave after the learned potential's quench.", "known_error": "Against 31 measured amorphous metals it was 3% high on average, and its root-mean-square error in a change was 9%.", "g_per_cm3": 6.89}}